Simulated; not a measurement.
{"formula": "Ag2BiScS4", "space_group": "P2/m", "property": "effective masses", "method": {"name": "r²SCAN without spin–orbit coupling or phonons, as the bare bands' conductivity masses, averaged over each edge's carriers at 300 K", "program": "The DFT code and BoltzTraP2 26.3.1", "known_error": "Without spin–orbit coupling, masses in compounds of Tl, Pb, Bi, Po or At can be far off, and in our tests on two lead chalcogenides were about four times the measured ones or more."}, "notes": ["A carrier's mass is the harmonic mean over directions.", "The distance to the next band is the least at one k-point, among the states within 0.1 eV of the edge.", "Spin–orbit coupling on its heavy atoms can change the masses markedly.", "Coordinates of k are in the reciprocal axes of the conventional cell.", "The remaining notes are on the crystal's structure and ground state.", "r²SCAN puts Cu's and Ag's filled d levels too high, so such a compound's gap is typically 0.6 to 1.1 eV too narrow, and can close.", "With spin–orbit coupling a gap in r²SCAN is usually too narrow, so it needn't be nearer the real one than the gap without."], "caution": "Some of these results are doubtful; see the notes after them.", "values": {"electron_mass_mₑ": 0.29, "electron_masses_by_direction_mₑ": {"at 18° from the normal to the ab plane": 0.27, "along b": 0.28, "at 18° from a": 0.31}, "electron_density_of_states_mass_mₑ": 0.43, "effective_density_of_conduction_states_at_300_K_per_cm3": 7.2e+18, "conduction_bottom_at": "zone-boundary point k = (0.5, 0.5, 0)", "distance_to_the_next_conduction_band_eV": 0.17, "hole_mass_mₑ": 0.27, "hole_masses_by_direction_mₑ": {"at 16° from c": 0.12, "at 16° from the normal to the bc plane": 0.62, "along b": 0.8}, "hole_density_of_states_mass_mₑ": 0.38, "effective_density_of_valence_states_at_300_K_per_cm3": 5.8e+18, "valence_top_at": "zone-boundary point k = (0, 0.5, 0)", "distance_to_the_next_valence_band_eV": 0.56}, "structure": {"cell": {"a": 6.721, "b": 3.889, "c": 6.847, "beta": 110.7}, "sites": [["Ag", "1a", 0, 0, 0], ["Ag", "1f", 0, 0.5, 0.5], ["Bi", "1e", 0.5, 0.5, 0], ["Sc", "1g", 0.5, 0, 0.5], ["S", "2m", 0.2563, 0, 0.7275], ["S", "2n", 0.2668, 0.5, 0.2661]], "relaxed_in": "r²SCAN", "starting_structure": "a calculated one from the Alexandria database"}, "ground_state": {"method": "r²SCAN", "program": "dft", "energy_above_hull_meV_per_atom": 39, "magnetic_order": "none"}, "notes_on_the_results": {"notes": ["HSE06 puts the conduction bottom at zone-boundary point k = (0, 0, 0.5), so the electrons' masses may differ from these.", "With spin–orbit coupling the conduction bottom is at Γ, so the electrons' masses may differ from these."]}, "run_times": {"this_property": ["r²SCAN single point with band energies (8 atoms, 54 k-points, bands at 100 k-points): 15 s on 4 vCPUs (AMD EPYC).", "r²SCAN single point with band energies, 4 runs (8 atoms, 54 k-points): from 8 s (bands at 283 k-points) to 13 s (bands at 320 k-points) on 16 vCPUs (AMD EPYC), summing to 42 s.", "BoltzTraP2, band interpolation and Boltzmann transport (8 atoms, 3 bands, 605 irreducible k-points): 7 s on 4 vCPUs (Intel Xeon).", "Together these used 13 vCPU-minutes."]}}